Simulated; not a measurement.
{"formula": "LiBi2TaS6", "space_group": "R3", "property": "refractive index and optical absorption", "method": {"name": "r²SCAN with spin–orbit coupling, by independent particles, with the shift that would give HSE06's gap without the coupling, and without excitons, local fields or phonons", "program": "dft", "known_error": "In our tests it missed 15 measured gaps of compounds of Tl, Pb or Bi by 0.4 eV on average, mostly too low, and eight refractive indices were 4% too high."}, "notes": ["Each transition is smeared by 0.1 eV, which limits how well an onset is placed.", "The remaining notes are on the crystal's structure and ground state.", "Without spin–orbit coupling, the gap in r²SCAN of a compound of Pb, Bi or Po can be far wider than the real one, as it is in PbTe and Bi₂Te₃.", "With spin–orbit coupling a gap in r²SCAN is usually too narrow, so it needn't be nearer the real one than the gap without."], "structure": {"cell": {"a": 6.785, "c": 17.608}, "sites": [["Li", "3a", 0, 0, 0], ["Bi", "3a", 0, 0, 0.2165], ["Bi", "3a", 0, 0, 0.7127], ["Ta", "3a", 0, 0, 0.5104], ["S", "9b", 0.0309, 0.6333, 0.2738], ["S", "9b", 0.0687, 0.3388, 0.1106]], "relaxed_in": "r²SCAN", "starting_structure": "a calculated one from the Alexandria database"}, "values": {"refractive_index_at_long_wavelengths": 3.33, "electronic_permittivity": 11.1, "refractive_index_at_589_nm": 4.37, "refractive_index_at_589_nm_by_polarisation": {"across c": 4.55, "along c": 3.98}, "birefringence_at_long_wavelengths": 0.308, "birefringence_at_589_nm": 0.575, "abbe_number": null, "onset_of_direct_absorption_at_1_per_μm_eV": 1.61, "onset_above_band_gap_eV": 0.04, "onset_of_direct_absorption_at_10_per_μm_eV": 1.88, "direct_absorption_at_589_nm_per_μm": 26, "efficiency_of_an_ideal_solar_cell_0.5_μm_thick_by_direct_absorption_percent": 29.1}, "ground_state": {"method": "r²SCAN", "program": "dft", "energy_above_hull_meV_per_atom": 29, "magnetic_order": "none"}, "notes_on_the_results": {"notes": ["Every transition is moved up by 0.43 eV, which without the coupling would make the least direct gap 1.93 eV, as in HSE06. The coupling narrows r²SCAN's least direct gap by 0.33 eV, to 1.17 eV, which the shift makes 1.61 eV. It narrows r²SCAN's band gap by 0.24 eV, and the same change turns the 1.81 eV in HSE06 into 1.57 eV.", "The polarisations' onsets lie close together: their spread, from where one reaches 1 per μm to where all do, is 0.01 eV.", "Up to 9 eV, the mean ε₂, smoothed by 0.1 eV, has a peak of 14 at 2.6 eV.", "Light of 589 nm lies above the direct gap, so the index there is the real part of a complex one, which we haven't tested and which can change fast with the wavelength. The mean index doesn't rise from 656 nm to 486, where it is 4.42 and 3.87, so it has no Abbe number.", "Sunlight (AM1.5G) offers 26.6 mA/cm² above the band gap of 1.57 eV, of which a film 500 nm thick on a mirror, with no reflection at its front, absorbs 24.9. With only the radiative loss of a perfect absorber with that gap, a film's efficiency would be 29.1%.", "Without the coupling, by the same functional and shift, absorption would reach 1 per μm at 1.93 eV, which is 0.12 eV above its band gap of 1.81 eV; at 589 nm the absorption would be 5.9 per μm and the index 4.26; a film's efficiency would be 22.3%."]}, "run_times": {"this_property": ["r²SCAN single point (10 atoms, 50 k-points): 8 s on 4 vCPUs (Intel Xeon).", "HSE06 single point with band energies (10 atoms, 4×4×4 k-mesh, bands at 2 k-points): 25 s on 16 vCPUs (AMD EPYC).", "r²SCAN+SOC single point with band energies (10 atoms, 50 k-points, with a search for the band edges over many further k-points): 17 s on 16 vCPUs (Intel Xeon).", "r²SCAN+SOC single point with independent-particle optics (10 atoms, 100 k-points, 2,700-point k-mesh for the optics, 180 bands): 8.4 min on 16 vCPUs (Intel Xeon).", "r²SCAN single point with independent-particle optics (10 atoms, 100 k-points, 2,700-point k-mesh for the optics, 90 bands): 96 s on 16 vCPUs (Intel Xeon).", "r²SCAN single point with independent-particle optics (10 atoms, 4×4×4 k-mesh, 90 bands, k·p interpolation between the k-points): 64 s on 4 vCPUs (Intel Xeon).", "Together these used 2.9 vCPU-hours."]}}